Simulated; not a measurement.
{"formula": "ScZrCo2", "space_group": "P4/mmm", "property": "electric field gradients and quadrupole couplings", "method": {"name": "r²SCAN", "program": "dft", "known_error": "In our tests on 74 crystals, none a known magnet or with a U, 83 quadrupole couplings lay typically 10% from the measured ones, but small ones can be far off, and in four salts with nearly degenerate d orbitals Fe's Mössbauer splittings were mostly 1.6 to 3 times too large."}, "notes": ["The gradients are for atoms at rest. Vzz is the tensor's principal value of largest size. A coupling is the size of eQVzz/h, for the isotope's tabulated quadrupole moment Q (Stone, IAEA, INDC(NDS)-0833, 2021).", "The gradients are those of the magnetic state, whose order, uneven filling of the orbitals or slight distortion can give a site a gradient or an asymmetry that the structure's symmetry forbids. Where it makes a site's atoms differ, the largest is given. An NQR line leaves out the hyperfine field of that order, which would split it.", "The remaining notes are on the crystal's structure and ground state.", "r²SCAN puts the magnetic metals Cr, Fe and Co too low in energy beside many of their compounds, so one that has been made can seem unstable, most of all where that element is among its competing phases.", "r²SCAN can give a metal moments that are too large, or that the real one lacks, and can choose the wrong order."], "caution": "Some of these results are doubtful; see the notes after them.", "values": {"sites": {"Sc": {"Vzz_1e21_V_per_m2": 0.4, "asymmetry": 0.0, "Vzz_axis": "along c", "isotope": "45Sc", "quadrupole_coupling_size_MHz": 2.13, "highest_NQR_line_MHz": 0.456}, "Zr": {"Vzz_1e21_V_per_m2": -0.76, "asymmetry": 0.0, "isotope": "91Zr", "quadrupole_coupling_size_MHz": 3.23, "highest_NQR_line_MHz": 0.969}, "Co": {"Vzz_1e21_V_per_m2": -0.44, "asymmetry": 0.33, "isotope": "59Co", "quadrupole_coupling_size_MHz": 4.51, "highest_NQR_line_MHz": 0.955}}}, "structure": {"cell": {"a": 4.492, "c": 3.171}, "sites": [["Sc", "1a", 0, 0, 0], ["Zr", "1c", 0.5, 0.5, 0], ["Co", "2e", 0, 0.5, 0.5]], "relaxed_in": "r²SCAN", "starting_structure": "a calculated one from the Alexandria database"}, "ground_state": {"method": "r²SCAN", "program": "dft", "energy_above_hull_meV_per_atom": 5, "magnetic_order": "ferromagnetic"}, "notes_on_the_results": {"notes": ["At Zr and Co, a coarser mesh of k-points may change the gradient by up to a quarter, or by 0.04 × 10²¹ V/m² where it is small.", "The remaining notes are on the crystal's structure and ground state.", "The crystal lies 5 meV per atom above another structure of this formula, one from the Materials Project in space group Fm-3m."]}, "run_times": {"this_property": ["r²SCAN single point with electric field gradients, 2 runs (4 atoms, spin-polarised): 42 s (5,832 k-points) and 94 s (15,876 k-points) on 16 vCPUs (AMD EPYC)."]}}